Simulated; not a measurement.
{"formula": "PbCrO(BO3)", "space_group": "Pnma", "property": "phonon spectrum", "method": {"name": "harmonic phonons by finite displacements in r²SCAN+U", "program": "The DFT code for the forces and phonopy 4.13 for the interpolation, with our own scripts for the force constants and sums", "known_error": "In our tests of r²SCAN on magnetic insulators, mostly with a U, the highest optical frequency at Γ, without any longitudinal shift, was typically 1% from the measured one and at worst 35% (17 crystals), and the entropy, which lacks the spins' part, up to 22% too low (4)."}, "notes": ["The force constants are from frozen waves at 8 distinct wavevectors, on a superlattice that is at least 11 Å across.", "The LO–TO splitting is from Born charges and ε∞ found by perturbation theory with PBEsol+U, on the crystal as relaxed in PBEsol+U, with a U of 2.8 eV on Cr, so the longitudinal modes and the highest frequency are less sure than the rest.", "The optical frequencies at Γ are without the shift of the longitudinal modes.", "The sums over the modes are given whether or not the crystal survives to each temperature, and leave out anharmonicity, thermal expansion and the spins' part.", "An instability between the calculated wavevectors could be missed, as could a weak one to a uniform strain.", "The Debye temperature is that of a Debye spectrum with the same mean frequency, and can lie far from the usual one, which rests on the sound waves.", "The dispersion's lines are in the reciprocal axes of the conventional cell, and run from Γ up to the wave that doubles the primitive cell. A point with * is interpolated, which is least sure for the lowest branches, and can make a real mode imaginary. At ζ = 0 the longitudinal modes have their shift for that direction.", "Wavevectors q are in the reciprocal axes of the conventional cell.", "The vibrations are calculated without spin–orbit coupling, which can shift them with such heavy atoms.", "The remaining notes are on the crystal's structure and ground state.", "In our tests on oxides, the gap in r²SCAN with a U missed measured ones by 0.5 eV on average, and was about as often too wide as too narrow.", "With spin–orbit coupling a gap in r²SCAN+U is usually too narrow, so it needn't be nearer the real one than the gap without.", "r²SCAN+U can choose the wrong magnetic order, or give one to a crystal that really has none."], "structure": {"cell": {"a": 7.079, "b": 5.974, "c": 8.087}, "sites": [["Pb", "4c", 0.0698, 0.25, 0.3654], ["Cr", "4a", 0, 0, 0], ["B", "4c", 0.276, 0.25, 0.7652], ["O", "4c", 0.1688, 0.25, 0.9084], ["O", "4c", 0.3973, 0.25, 0.3772], ["O", "8d", 0.1695, 0.5501, 0.195]], "relaxed_in": "r²SCAN+U (U = 1 eV on Cr)", "starting_structure": "a measured one from the Crystallography Open Database"}, "values": {"has_imaginary_modes": false, "highest_frequency_cm-1": 1317, "optical_frequencies_at_gamma_cm-1": [58, 59, 72, 72, 84, 94, 95, 99, 106, 113, 118, 164, 169, 170, 176, 185, 188, 204, 205, 207, 251, 251, 268, 274, 275, 281, 283, 291, 298, 298, 314, 327, 335, 345, 366, 376, 382, 392, 393, 400, 402, 412, 415, 426, 429, 434, 443, 459, 495, 536, 541, 546, 551, 553, 569, 573, 585, 644, 644, 647, 657, 658, 671, 674, 684, 697, 697, 712, 720, 947, 954, 954, 955, 1218, 1219, 1220, 1225, 1233, 1255, 1255, 1303], "highest_longitudinal_frequency_at_gamma_cm-1": 1316, "frequencies_at_zone_boundary_cm-1": {"q = (1/2, 0, 1/2)": [41, 41, 60, 60, 64, 64, 76, 76, 81, 81, 117, 117, 134, 134, 138, 138, 181, 181, 182, 182, 205, 205, 218, 218, 264, 264, 288, 288, 296, 296, 298, 298, 304, 304, 332, 332, 338, 338, 396, 396, 396, 396, 413, 413, 414, 414, 420, 420, 425, 425, 480, 480, 544, 544, 545, 545, 561, 561, 591, 591, 645, 645, 658, 658, 672, 672, 673, 673, 704, 704, 715, 715, 952, 952, 954, 954, 1218, 1218, 1229, 1229, 1255, 1255, 1280, 1280], "q = (1/2, 0, 0)": [52, 52, 56, 56, 70, 70, 74, 74, 84, 84, 115, 115, 136, 136, 164, 164, 179, 179, 179, 179, 212, 212, 220, 220, 260, 260, 269, 269, 283, 283, 304, 304, 308, 308, 330, 330, 336, 336, 388, 388, 398, 398, 413, 413, 418, 418, 426, 426, 428, 428, 503, 503, 543, 543, 548, 548, 563, 563, 585, 585, 649, 649, 651, 651, 665, 665, 680, 680, 704, 704, 716, 716, 949, 949, 955, 955, 1217, 1217, 1229, 1229, 1255, 1255, 1284, 1284], "q = (0, 0, 1/2)": [52, 52, 57, 57, 65, 65, 74, 74, 94, 94, 115, 115, 137, 137, 141, 141, 177, 177, 181, 181, 209, 209, 216, 216, 261, 261, 280, 280, 286, 286, 299, 299, 306, 306, 325, 325, 337, 337, 379, 379, 399, 399, 411, 411, 419, 419, 429, 429, 441, 441, 496, 496, 544, 544, 546, 546, 562, 562, 593, 593, 641, 641, 655, 655, 666, 666, 679, 679, 697, 697, 723, 723, 950, 950, 954, 954, 1219, 1219, 1229, 1229, 1255, 1255, 1288, 1288], "q = (0, 1/2, 0)": [56, 56, 67, 67, 71, 71, 85, 85, 96, 96, 99, 99, 150, 150, 156, 156, 184, 184, 200, 200, 220, 220, 222, 222, 262, 262, 275, 275, 283, 283, 283, 283, 312, 312, 330, 330, 345, 345, 354, 354, 400, 400, 401, 401, 414, 414, 419, 419, 434, 434, 483, 483, 539, 539, 563, 563, 580, 580, 602, 602, 637, 637, 644, 644, 678, 678, 680, 680, 696, 696, 714, 714, 950, 950, 954, 954, 1213, 1213, 1229, 1229, 1273, 1273, 1298, 1298], "q = (0, 1/2, 1/2)": [57, 57, 62, 62, 66, 66, 90, 90, 96, 96, 103, 103, 142, 142, 148, 148, 171, 171, 203, 203, 209, 209, 243, 243, 264, 264, 264, 264, 291, 291, 305, 305, 316, 316, 330, 330, 337, 337, 340, 340, 398, 398, 400, 400, 418, 418, 418, 418, 433, 433, 486, 486, 539, 539, 560, 560, 586, 586, 587, 587, 635, 635, 644, 644, 678, 678, 686, 686, 696, 696, 715, 715, 950, 950, 954, 954, 1212, 1212, 1232, 1232, 1253, 1253, 1317, 1317], "q = (1/2, 1/2, 1/2)": [65, 65, 65, 65, 75, 75, 75, 75, 99, 99, 99, 99, 154, 154, 154, 154, 194, 194, 194, 194, 220, 220, 220, 220, 266, 266, 266, 266, 289, 289, 289, 289, 322, 322, 322, 322, 340, 340, 340, 340, 402, 402, 402, 402, 421, 421, 421, 421, 454, 454, 454, 454, 553, 553, 553, 553, 588, 588, 588, 588, 642, 642, 642, 642, 679, 679, 679, 679, 705, 705, 705, 705, 952, 952, 952, 952, 1222, 1222, 1222, 1222, 1279, 1279, 1279, 1279], "q = (1/2, 1/2, 0)": [67, 67, 67, 67, 75, 75, 75, 75, 96, 96, 96, 96, 151, 151, 151, 151, 187, 187, 187, 187, 226, 226, 226, 226, 268, 268, 268, 268, 298, 298, 298, 298, 319, 319, 319, 319, 340, 340, 340, 340, 401, 401, 401, 401, 416, 416, 416, 416, 456, 456, 456, 456, 554, 554, 554, 554, 586, 586, 586, 586, 642, 642, 642, 642, 681, 681, 681, 681, 705, 705, 705, 705, 952, 952, 952, 952, 1226, 1226, 1226, 1226, 1275, 1275, 1275, 1275]}, "dispersion_cm-1": {"(ζ, 0, 0)": {"ζ = 0": [0, 0, 0, 58, 59, 71, 72, 86, 94, 95, 99, 106, 118, 148, 164, 169, 170, 176, 185, 188, 204, 205, 207, 251, 251, 268, 274, 276, 281, 283, 291, 298, 298, 314, 327, 339, 345, 366, 376, 382, 392, 393, 402, 403, 412, 415, 425, 429, 434, 459, 495, 502, 536, 541, 546, 551, 553, 569, 573, 601, 644, 644, 647, 657, 658, 671, 674, 684, 697, 708, 712, 720, 947, 954, 954, 955, 1219, 1220, 1225, 1233, 1255, 1255, 1259, 1303], "ζ = 1/4*": [33, 33, 39, 57, 68, 71, 71, 83, 86, 94, 106, 109, 119, 152, 167, 167, 173, 173, 179, 185, 202, 209, 211, 247, 252, 267, 268, 271, 281, 288, 291, 301, 302, 316, 329, 329, 342, 352, 382, 391, 392, 393, 407, 407, 410, 419, 423, 429, 433, 446, 500, 502, 541, 542, 545, 551, 556, 570, 574, 596, 646, 646, 648, 656, 660, 669, 676, 683, 698, 710, 711, 719, 947, 952, 954, 955, 1218, 1219, 1226, 1232, 1255, 1255, 1268, 1298], "ζ = 1/2": [52, 52, 56, 56, 70, 70, 74, 74, 84, 84, 115, 115, 136, 136, 164, 164, 179, 179, 179, 179, 212, 212, 220, 220, 260, 260, 269, 269, 283, 283, 304, 304, 308, 308, 330, 330, 336, 336, 388, 388, 398, 398, 413, 413, 418, 418, 426, 426, 428, 428, 503, 503, 543, 543, 548, 548, 563, 563, 585, 585, 649, 649, 651, 651, 665, 665, 680, 680, 704, 704, 716, 716, 949, 949, 955, 955, 1217, 1217, 1229, 1229, 1255, 1255, 1284, 1284]}, "(0, ζ, 0)": {"ζ = 0": [0, 0, 0, 58, 59, 71, 72, 84, 95, 99, 101, 106, 113, 118, 164, 169, 170, 176, 185, 194, 204, 205, 207, 251, 251, 269, 274, 275, 281, 288, 291, 298, 298, 314, 327, 335, 366, 376, 379, 382, 392, 393, 400, 402, 414, 415, 425, 429, 434, 443, 459, 495, 536, 546, 551, 553, 569, 573, 585, 589, 644, 644, 647, 657, 658, 671, 677, 684, 697, 697, 712, 720, 947, 954, 954, 955, 1218, 1219, 1220, 1225, 1255, 1255, 1303, 1316], "ζ = 1/4*": [39, 46, 58, 61, 63, 70, 74, 89, 95, 96, 103, 110, 126, 136, 156, 162, 169, 175, 198, 202, 210, 218, 220, 233, 243, 259, 267, 276, 276, 288, 301, 302, 303, 321, 334, 335, 349, 358, 366, 369, 383, 399, 401, 406, 416, 417, 420, 423, 427, 444, 469, 491, 533, 545, 557, 567, 573, 579, 590, 595, 642, 642, 644, 646, 671, 673, 678, 685, 696, 696, 712, 718, 948, 953, 954, 955, 1214, 1217, 1222, 1229, 1261, 1272, 1292, 1312], "ζ = 1/2": [56, 56, 67, 67, 71, 71, 85, 85, 96, 96, 99, 99, 150, 150, 156, 156, 184, 184, 200, 200, 220, 220, 222, 222, 262, 262, 275, 275, 283, 283, 283, 283, 312, 312, 330, 330, 345, 345, 354, 354, 400, 400, 401, 401, 414, 414, 419, 419, 434, 434, 483, 483, 539, 539, 563, 563, 580, 580, 602, 602, 637, 637, 644, 644, 678, 678, 680, 680, 696, 696, 714, 714, 950, 950, 954, 954, 1213, 1213, 1229, 1229, 1273, 1273, 1298, 1298]}, "(0, 0, ζ)": {"ζ = 0": [0, 0, 0, 58, 59, 71, 72, 84, 94, 96, 99, 106, 113, 118, 167, 169, 170, 185, 186, 188, 204, 205, 207, 251, 251, 268, 275, 275, 281, 283, 291, 298, 298, 314, 327, 335, 345, 366, 376, 382, 393, 396, 400, 402, 412, 415, 429, 434, 443, 446, 459, 521, 536, 541, 546, 551, 553, 573, 585, 600, 644, 644, 649, 657, 658, 671, 674, 684, 697, 697, 720, 721, 947, 954, 954, 955, 1218, 1220, 1225, 1233, 1255, 1255, 1266, 1303], "ζ = 1/4*": [33, 35, 45, 58, 60, 68, 70, 83, 94, 97, 107, 110, 117, 121, 161, 167, 171, 174, 186, 193, 193, 205, 212, 244, 252, 268, 274, 277, 283, 290, 291, 298, 299, 314, 330, 331, 342, 343, 379, 386, 393, 397, 405, 409, 418, 419, 424, 433, 439, 445, 474, 514, 540, 542, 545, 550, 555, 569, 587, 598, 642, 643, 651, 657, 661, 671, 674, 683, 697, 697, 722, 722, 948, 953, 954, 955, 1218, 1219, 1226, 1232, 1255, 1255, 1273, 1299], "ζ = 1/2": [52, 52, 57, 57, 65, 65, 74, 74, 94, 94, 115, 115, 137, 137, 141, 141, 177, 177, 181, 181, 209, 209, 216, 216, 261, 261, 280, 280, 286, 286, 299, 299, 306, 306, 325, 325, 337, 337, 379, 379, 399, 399, 411, 411, 419, 419, 429, 429, 441, 441, 496, 496, 544, 544, 546, 546, 562, 562, 593, 593, 641, 641, 655, 655, 666, 666, 679, 679, 697, 697, 723, 723, 950, 950, 954, 954, 1219, 1219, 1229, 1229, 1255, 1255, 1288, 1288]}}, "density_of_states": {"bin_width_cm-1": 100, "percent_of_modes": [12, 11, 13, 12, 13, 10, 11, 3, 0, 5, 0, 0, 9, 1]}, "mean_frequency_cm-1": 472, "mean_frequency_by_element_cm-1": {"Pb": 92, "Cr": 324, "B": 885, "O": 500}, "debye_temperature_of_the_mean_frequency_K": 905, "widest_gap_cm-1": 257, "branch_groups": [{"branches": 52, "range_cm-1": [0, 521], "kinetic_energy_percent": {"O": 52, "Pb": 23, "Cr": 20}}, {"branches": 8, "range_cm-1": [533, 602], "kinetic_energy_percent": {"O": 83, "Cr": 15}}, {"branches": 8, "range_cm-1": [635, 686], "kinetic_energy_percent": {"O": 87}}, {"branches": 4, "range_cm-1": [696, 723], "kinetic_energy_percent": {"B": 72, "O": 27}}, {"branches": 4, "range_cm-1": [947, 955], "kinetic_energy_percent": {"O": 99}}, {"branches": 4, "range_cm-1": [1212, 1233], "kinetic_energy_percent": {"B": 74, "O": 25}}, {"branches": 4, "range_cm-1": [1250, 1317], "kinetic_energy_percent": {"B": 72, "O": 27}}], "zero_point_energy_meV_per_atom": 87.7, "vibrational_free_energy_meV_per_atom": {"50 K": 87, "100 K": 86, "200 K": 77, "298 K": 62, "600 K": -16, "1000 K": -172}, "vibrational_entropy_J_per_K_mol_atoms": {"50 K": 1.7, "100 K": 5.0, "200 K": 11.7, "298 K": 17.7, "600 K": 31.3, "1000 K": 42.9}, "isochoric_heat_capacity_J_per_K_mol_atoms": {"50 K": 3.1, "100 K": 6.8, "200 K": 12.9, "298 K": 16.7, "600 K": 21.7, "1000 K": 23.6}, "isochoric_specific_heat_at_298_K_J_per_g_K": 0.35, "mean_on_site_force_constant_N_per_m": {"Pb": 142, "Cr": 386, "B": 594, "O": 306}, "rms_displacement_along_one_axis_at_298_K_Å": {"Pb": 0.084, "Cr": 0.064, "B": 0.074, "O": 0.084}, "rms_displacement_along_one_axis_at_0_K_Å": {"Pb": 0.033, "Cr": 0.036, "B": 0.051, "O": 0.055}, "rms_displacement_by_axis_at_298_K_Å": {"Pb": {"a": 0.088, "b": 0.09, "c": 0.073}, "Cr": {"a": 0.072, "b": 0.054, "c": 0.064}, "B": {"a": 0.081, "b": 0.066, "c": 0.075}, "O": {"a": 0.096, "b": 0.068, "c": 0.084}}}, "ground_state": {"method": "r²SCAN+U", "program": "dft", "energy_above_hull_meV_per_atom": 0, "magnetic_order": "antiferromagnetic"}, "notes_on_the_results": {"notes": ["The zone's boundary is listed only where a wave doubles the cell. The softest mode there has 64% of its kinetic energy on Pb, 17% on Cr and 17% on O.", "The forces are those of its calculated antiferromagnetic order at 0 K."]}, "run_times": {"this_property": ["r²SCAN+U single point, 113 runs (spin-polarised): from 36 s (28 atoms, 96 k-points) to 2.5 min (56 atoms, 48 k-points) on 16 vCPUs (AMD EPYC), summing to 2.8 h.", "PBEsol+U single point (28 atoms, 36 k-points, spin-polarised): 23 s on 4 vCPUs (AMD EPYC).", "PBEsol+U single point (28 atoms, 120 k-points, spin-polarised): 18 s on 16 vCPUs (AMD EPYC).", "PBEsol+U relaxation (28 atoms, 36 k-points, spin-polarised, 7 steps): 17 s on 16 vCPUs (AMD EPYC).", "PBEsol+U single point with band energies, 3 runs (28 atoms, 120 k-points, spin-polarised): from 18 s (bands at 9 k-points) to 28 s (bands at 75 k-points) on 16 vCPUs (AMD EPYC), summing to 71 s.", "PBEsol+U DFPT permittivity and Born charges with their ground state (28 atoms, 48 k-points, further k-points of its own for the field's response, spin-polarised): 69 s on 16 vCPUs (AMD EPYC).", "phonopy, phonon spectrum and thermal properties from given force constants (28 atoms): 6 s on 4 vCPUs (AMD EPYC).", "phonopy, phonon density of states from given force constants (28 atoms): 3 s on 4 vCPUs (AMD EPYC).", "phonopy, phonon dispersion from given force constants (28 atoms): 2 s on 4 vCPUs (AMD EPYC).", "Together these used 46 vCPU-hours."]}}